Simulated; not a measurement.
{"formula": "Sr3B2S6", "space_group": "C2/c", "property": "point defect", "of": {"defect": "Be on B's site"}, "method": {"name": "r²SCAN supercell at one k-point, searched from several starting structures in PBEsol, corrected for its size, and set against HSE06's band edges", "program": "VASP 6.6.1, with our DFT code for the band edges and the permittivity, and pydefect 0.10.1 for the correction", "known_error": "Twenty-four acceptors' levels were 0.26 eV from measured ones on average, and mostly too deep, and localised holes were up to 0.8 eV too deep; formation energies were 0.5 eV off for Schottky and Frenkel pairs, nearly all in halides, and a like calculation of neutral oxygen vacancies was 0.8 eV off."}, "notes": ["Charges from +1 to −1 were calculated, in a supercell of 66 atoms whose images lie 10.2 Å apart. There, at one mean-value k-point, away from Γ, VASP relaxed ten defect structures with PBEsol, and then, with r²SCAN, the best at each charge that the defect held. A relaxation stops, often at its first step in the second functional, once it is predicted to gain under 4 meV more in the first or 8 meV in the second, and that gain is counted. One that runs out of steps may have up to 50 meV left. The size correction (after Kumagai and Oba) uses a static permittivity of 8.8 to 9.2 by axis.", "The remaining notes are on the crystal's structure and ground state.", "The gap in r²SCAN is typically 20 to 30% too narrow, by our tests."], "caution": "Some of these results are doubtful; see the notes after them.", "values": {"host_band_gap_eV": 3.3, "stable_charges": [1, 0, -1], "transition_levels": [{"charges": "+1/0", "above_valence_band_eV": null, "below_conduction_band_eV": null}, {"charges": "0/-1", "above_valence_band_eV": 0.9, "below_conduction_band_eV": 2.4, "kind": "hole localised at the defect"}], "formation_energy_with_fermi_level_at_valence_band_top_eV": {"+1": 0.62, "0": 1.22, "-1": 2.11}, "formation_energy_with_fermi_level_in_mid_gap_eV": 0.46, "growth_for_these_energies": {"favours_the_defect": "most", "chemical_potentials_from_elements_at_0_K_eV": {"Be": -2.44, "B": -1.49}, "in_equilibrium_with": ["elemental S", "solid SrS from the Materials Project", "solid BeS from the Materials Project"]}, "unpaired_electrons": {"+1": 0, "0": 1, "-1": 0}, "capture_of_a_carrier": {"charge_before": 0, "captures": "electron", "zero_phonon_line_eV": 2.4, "relaxation_energy_eV": 0.9, "mean_phonon_energy_meV": 34, "huang_rhys_factor": 26.3, "classical_barrier_to_nonradiative_capture_eV": 0.63, "emission_peak_if_radiative_eV": 1.5, "emission_width_at_300_K_eV": 0.54}}, "structure": {"cell": {"a": 10.241, "b": 6.646, "c": 15.512, "beta": 102.3}, "sites": [["Sr", "4e", 0, 0.0192, 0.25], ["Sr", "8f", 0.1628, 0.4862, 0.5868], ["B", "8f", 0.1386, 0.3967, 0.8649], ["S", "8f", 0.0744, 0.2027, 0.9294], ["S", "8f", 0.111, 0.3416, 0.3923], ["S", "8f", 0.2218, 0.3069, 0.7801]], "relaxed_in": "r²SCAN", "starting_structure": "a measured one from the Crystallography Open Database"}, "ground_state": {"method": "r²SCAN", "program": "our DFT code", "energy_above_hull_meV_per_atom": 0, "magnetic_order": "none"}, "notes_on_the_results": {"notes": ["Aligned by the mean electrostatic potential, HSE06's valence-band top lies 0.43 eV below r²SCAN's, and its conduction-band bottom 0.20 eV above r²SCAN's, whose gap is 2.67 eV with the supercell's settings. Unless it is said below, a deep level stays put while those edges move, so its depth changes by that edge's shift.", "The level (+1/0) isn't settled, since if the localised hole comes out too deep, it comes out too near the valence band. The crossing (+1/−1) doesn't depend on that, and lies 0.75 eV above the valence-band top. At the level (0/−1) the hole is localised on a pair of S that were 3.48 Å apart. Its energy is taken from the orbital that it empties, in the distorted cell with that orbital filled, since r²SCAN would spread it out, and moves with the valence-band top from r²SCAN to HSE06.", "At a charge of −1, it has 3 S at 1.98 to 2.02 Å, where B had 3 S at 1.83 Å. At a charge of +1, it has 3 S at 1.95 to 2.10 Å, where B had 3 S at 1.83 Å, and one S atom has moved 1.3 Å towards the defect's site, and two S have formed a bond of 2.12 Å. At a charge of 0 the defect has the localised hole. It is shared by two S, which close from 3.48 to 3.06 Å and hold 43% and 32% of its orbital.", "At a charge of 0 the defect can capture an electron from the conduction-band bottom, which frees 2.40 eV. The atoms then move, by 4.3 amu^½ Å in mass-weighted distance, and give 0.90 eV to phonons, so the emission peaks at 1.50 eV. Of that relaxation, 0.20 eV is the correction for the cell's size, mostly for the ions' polarisation beyond it. The motion and its forces are only those within the cell. By the forces that set off that motion, the phonons' mean energy is 34 meV, and so the Huang–Rhys factor is 26. That makes the band 0.41 eV wide at half its height in the cold, and 0.54 eV at 300 K. The two states' parabolas cross 0.63 eV up, which is the classical barrier to capture without light. Any error in HSE06's gap passes into these energies. Stiff modes rule the phonons' mean energy, so the Huang–Rhys factor is a lower bound. The electron is taken from its band's edge, though by this method it first traps itself in this crystal, by perhaps 0.20 eV, which would lower the zero-phonon line by as much. In our tests in GaN, this method's emission peaks were 0.15 to 0.9 eV too low.", "By this method a hole also traps itself in the perfect crystal, by 0.27 eV, so no more than the rest of its depth binds it to the defect.", "These numbers aren't settled, and are only for information. Counted from the valence-band top, the runs put the level (+1/0) at 0.60 eV.", "With the Fermi level less than 1.19 eV below the conduction-band bottom its energy is below zero, so it would form until it had pushed the Fermi level back.", "The charge 0 is stable by only 0.15 eV, which is within this method's error, so it may not be stable at all. This Be has no valence electron left to give once the defect's charge is −1, so at +1 the further holes are on the host's atoms. Only the nearest neighbours are listed, so longer bonds may be left out. HSE06 often makes so wide a gap too narrow, by a few tenths of an eV or, in the widest, by over 2 eV, so levels may lie further from one edge or both than is given, and one just inside the true gap may be missed. The edges' error also passes into the formation energies of charged states, and of those with a shallow or localised carrier."]}, "run_times": {"this_property": ["Our DFT code, r²SCAN single point (22 atoms, 24 k-points): 12 s on 4 vCPUs (AMD EPYC).", "Our DFT code, HSE06 single point with band energies (22 atoms, 30 k-points, bands at 4 k-points): 2.3 min on 32 vCPUs (AMD EPYC).", "Our DFT code, r²SCAN single point with band energies (22 atoms, 36 k-points, bands at 4 k-points): 18 s on 4 vCPUs (AMD EPYC).", "Our DFT code, r²SCAN DFPT Γ-point phonons, permittivity and Born charges with their ground state (22 atoms, 32 k-points, further k-points of its own for the field's response): 81 s on 16 vCPUs (AMD EPYC).", "pydefect, finite-size charge corrections, 18 runs: 2 to 5 s each on 4 vCPUs (AMD EPYC), summing to 50 s.", "Its runs, timed or not, include those on the perfect crystal, and any on an element, but not those behind its hull of competing phases."]}}